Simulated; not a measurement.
{"title": "HCl breaking the last Sn–O back bond of (*O)SnF₃, on α-cristobalite SiO₂(101) with 4.9 single silanols per nm² (after 2 HF)", "sort": "cleavage of the last back bond", "process": "chemical etching, by neutral molecules or atoms in a vacuum, with no ions, light or solvent", "equation": "(*O)SnF₃ + HCl(g) → *OH + SnClF₃(g)", "notation": "A star marks an atom that is bound to the rest of the solid, a dot a dangling bond, and (g) one molecule or atom in the gas.", "surface": "α-cristobalite SiO₂(101) with 4.9 single silanols per nm². Sn took the place of the reacting Si atom. On the reacting Sn atom, F took the place of OH. The surface had already been through (*O)₃SnF + HF(g) → (*O)₂SnF₂···*OH. Then came (*O)₂SnF₂ + HF(g) → (*O)SnF₃···*OH. Each earlier step gave the lowest such product that a search found, whatever its barrier. The reacting atom also has a dative bond to *OH, which the step's equation leaves out. The reacting atom also has a dative bond to *OH, which the step's equation leaves out.", "molecules": ["HCl, hydrogen chloride"], "series": [{"series": "A molecule breaks one of a surface atom's bonds (the proton's relay: none; the surface: α-cristobalite SiO₂(101) with 4.9 single silanols per nm²; the site: 1; the bond: to *O (a back bond); the atom's end groups: F₃; the atom's bonds to the solid: 1; the earlier steps: 2 × HF; the reacting element: Sn)", "what_changes": "the etchant", "here": "HCl"}, {"series": "A molecule breaks one of a surface atom's bonds (the etchant: HCl; the proton's relay: none; the surface: α-cristobalite SiO₂(101) with 4.9 single silanols per nm²; the site: 1; the bond: to *O (a back bond); the atom's end groups: F₃; the atom's bonds to the solid: 1; the earlier steps: 2 × HF)", "what_changes": "the reacting element", "here": "Sn"}, {"series": "A molecule breaks one of a surface atom's bonds (the etchant: HCl; the proton's relay: none; the surface: α-cristobalite SiO₂(101) with 4.9 single silanols per nm²; the site: 1; the atom's end groups at first: F; the reacting element: Sn; the kind of bond: one to the solid; the earlier steps' gas: HF)", "what_changes": "the number of earlier steps on that atom", "here": "2, (*O)SnF₃, bond to *O (a back bond)"}], "method": {"slab": "The slab was cut from the bulk crystal, with two sheets of tetrahedra. Its lowest layers are held at the bulk's places, and their cut bonds are capped with H. Its top was annealed with the learned potential PET-MAD-S 1.6, and r²SCAN+rVV10 then chose among several forms. For this record DFT relaxed all but the 40 held atoms of the slab's 115 (SnSi₃₁H₁₇O₆₃F₃), in a periodic cell of 12.86 by 12.86 Å at 99° (1.63 nm²) that is 22.5 Å high. The cell's sides and the held atoms' places were set beforehand, with our DFT code, another plane-wave PAW code.", "dft": "Plane-wave PAW DFT in VASP 6.6.1, with a cutoff of 500 eV, the Γ point alone, Gaussian smearing of 0.01 eV and a dipole correction. Each gas is one molecule in a box, at the same cutoff. The PAW datasets are VASP's Cl_h, F_GW_new, H_GW, O_GW_new, Si and Sn_d, whose projectors are applied in real space on slabs. Structures were converged on r²SCAN+rVV10's own forces, to 0.03 eV/Å unless a doubt says otherwise, by our optimiser, in which a learned potential only chooses the next point. Each energy is then a single point from a fresh start, with its total moment held at a whole number. Where a closed shell on a slab had orbitals that polarise easily, or a narrow gap, a start with opposed moments was tried too, and a triplet if that won, if the gap was narrow or, in r²SCAN+rVV10, if one atom had filled and empty levels close together. A molecule with a small gap was tried at other total moments. Other methods began from r²SCAN+rVV10's moments, and on a slab kept an open shell's total. The lowest state is given, and that search can miss a lower one. The values in HSE06-D3(BJ), rev-vdW-DF2 and RPBE are such single points on r²SCAN+rVV10's structures, and not those methods' own minima or saddles. RPBE has no dispersion term, so can put a state that dispersion binds, as it does a large adsorbed molecule, far too high. Short launches in RPBE start each run, seed its spins, and print the charges of r²SCAN+rVV10's orbitals, which they then hold still. Their energies and forces, of which VASP can warn, aren't used. HSE06's exact exchange is on VASP's coarser grid (PRECFOCK = Fast), which by an estimate puts about 1% of such cases off by 0.02 to 0.05 eV, or over 10% of a small value.", "search": "Paths were searched with the potential PET-MAD (PET-MAD-S 1.6, learned from r²SCAN without spin), with D3(BJ) added. From 1 choice of reacting atoms it relaxed 157 poses with the bonds half made, tried to climb from 13 of them to saddles, and drove the bonds from 16 other starts, and found 16 paths, repeats included. 3 of the lowest paths were then tried in DFT. The record gives one that runs downhill from the gas if there is one, and otherwise the lowest, preferring those without side reactions. Each saddle has a negative curvature in DFT, and was followed down on both sides. A lower path, or another reaction altogether, may exist. Any barrier between the gas and the path's start wasn't searched for in DFT. Beside those counts, a second search from 25 new starts, with another learned potential, offered DFT one further path. The lowest product was also sought by a second search, from new starts.", "clusters": "A value “on a cluster” is the slab's in HSE06-D3(BJ), plus the named method's less HSE06-D3(BJ)'s on H12ClF3O3Si3Sn, which is cut from each structure around the reacting atoms, with H on its 9 cut bonds. A gas is its own cluster. Those runs are PySCF's, all-electron and scalar-relativistic (X2C), with density fitting and no counterpoise correction. The functionals are in x2c-TZVPPall with added diffuse functions, and the VV10 and rVV10 terms are evaluated on densities that were converged without them. Whatever the cluster leaves out, such as most of a molecule's binding by dispersion, stays the hybrid's. As a test of the cut, the change from r²SCAN+rVV10 to HSE06-D3(BJ) in the reaction energy differs by 0.06 eV between cluster and slab, or 8% of that value. In six steps of deposition, ωB97M-V's values on a cluster lay a mean 0.07 eV (6%) from its values on the whole slab in our DFT code, mostly binding more, and 0.19 eV (25%) for one adsorption.", "zero_point_terms": "They are harmonic, from the vibrations of 14 atoms at and around the reacting bonds, with all the others held. DFT's are from central differences of 0.03 Å, which soften the turning of an X–H, so that a free H₂'s or HF's reads up to about 200i cm⁻¹. "}, "known_errors": ["Where 17 saddles from the same search were set against experiments, mostly for small molecules on silicon and metals, r²SCAN+rVV10's energy from the gas was off by 0.38 eV on average (70% of their mean size), and too low in 16. Against seven measured activation energies of eliminations from silanes, halodisilanes and germanes in the gas, r²SCAN+rVV10 with zero-point terms was off by 0.18 eV on average (8%), and missed our mark on the changes between like reactions (0.28 eV off, or about 100% of their mean size). On those molecules ωB97M-V (7%) and CCSD(T) (5%) met our marks. The highest step of one atom's removal didn't predict the measured activation energies of eight whole etches of Si and SiO₂, and missed our mark. Three of those, all by halogens or their atoms, had a stage for which no path to a stable product was found, and the other five were off by 0.8 eV on average (about 80%). These checks, and any counts of repeated searches, are from calculations in our DFT code, another code. The quickest 26 of 28 steps that were searched afresh in both codes had the same sort of outcome, though in one a search found only a part of the path. Their r²SCAN+rVV10 barriers and other energies differed by a mean 0.018 eV (under 2%), and by at most 0.05 eV but for two reaction energies (0.13 and 0.28 eV), whose searches probably found different products. The other 2 weren't compared.", "In a random 44 steps with a whole barrier, a harder search from another seed moved that by a mean 0.04 eV (3%), and lowered no highest saddle by over 0.05 eV, but in two it found only a barrier 0.3 or 0.5 eV (5 or 48%) higher. Of eight with a partial or stray path, it lowered one by 1.05 eV (75% of those barriers' mean). Of 11 with no barrier, it gave a saddle in one. ", "Energies are electronic ones, extrapolated to no smearing, with no zero-point, thermal or entropy terms and no spin–orbit coupling. They hold for this slab and coverage, and the slab's size wasn't varied for this case.", "A surface that earlier steps prepared may not be in its lowest form. "], "reacting_bonds": {"mechanism_searched": "The reacting Sn atom gains Cl, and the O atom from which it parts gains H.", "site_and_mechanism": "directly", "bonds_to_form": ["Sn81–Cl116", "O78–H117"], "bonds_to_break": ["Cl116–H117", "Sn81–O78"], "bonds_free_to_break_or_stay": ["Sn81–O57", "Sn81–O85"]}, "outcome": "One saddle was found on the path. After that the new bonds are made, but what leaves had to be dragged off, and fell back when it was let go, so the path's end is no minimum. The path's end lies 0.25 eV above the saddle, so the whole step needs more than its barrier. The step's largest rise is from intermediate 1 to the products apart.", "values": [{"quantity": "barrier, for a part of the step", "definition": "The energy of the saddle less that of the adsorbed complex. The path itself starts 0.20 eV above the latter, and no barrier between those two was calculated.", "eV": {"r²SCAN+rVV10": 0.71, "HSE06-D3(BJ)": 0.85, "rev-vdW-DF2": 0.71, "RPBE": 1.15, "ωB97M-V on a cluster": 0.89}, "agreement": "The slab's 3 methods with dispersion span 0.14 eV, or 20% of r²SCAN+rVV10's value.", "zero_point_term_to_add_eV": {"r²SCAN+rVV10": -0.04}}, {"quantity": "saddle's energy from the gas, for a part of the step", "definition": "The energy of the saddle less that of the reactants apart. It's negative where the saddle lies below the gas's level.", "eV": {"r²SCAN+rVV10": 0.25, "HSE06-D3(BJ)": 0.42, "rev-vdW-DF2": 0.3, "RPBE": 1.02, "ωB97M-V on a cluster": 0.52}, "agreement": "The slab's 3 methods with dispersion agree on the sign, and span 0.17 eV, or 68% of r²SCAN+rVV10's value. RPBE, without dispersion, has the same sign as r²SCAN+rVV10.", "zero_point_term_to_add_eV": {"r²SCAN+rVV10": 0.01}}, {"quantity": "largest rise", "definition": "Each method's own largest rise from one state to a later one, between the reactants and the products, among the states that it calculated. In r²SCAN+rVV10 it's from intermediate 1 to the products apart.", "eV": {"r²SCAN+rVV10": 1.24, "HSE06-D3(BJ)": 1.0, "rev-vdW-DF2": 0.95, "RPBE": 1.15, "ωB97M-V on a cluster": 1.16}, "agreement": "The slab's 3 methods with dispersion span 0.29 eV, or 23% of r²SCAN+rVV10's value.", "zero_point_term_to_add_eV": {"r²SCAN+rVV10": -0.05}}, {"quantity": "adsorption energy", "definition": "The energy of the adsorbed complex less that of the reactants apart. It's negative where the gas binds, before it reacts. Only places near the reacting sites were searched.", "eV": {"r²SCAN+rVV10": -0.46, "HSE06-D3(BJ)": -0.43, "rev-vdW-DF2": -0.41, "RPBE": -0.12, "ωB97M-V on a cluster": -0.37}, "agreement": "The slab's 3 methods with dispersion agree on the sign, and span 0.05 eV, or 11% of r²SCAN+rVV10's value. RPBE, without dispersion, has the same sign as r²SCAN+rVV10.", "zero_point_term_to_add_eV": {"r²SCAN+rVV10": 0.05}}, {"quantity": "reaction energy", "definition": "The energy of the products apart less that of the reactants apart. It's negative where the step releases energy. The surface after was relaxed from this path's end, and may not be in its lowest form.", "eV": {"r²SCAN+rVV10": 0.71, "HSE06-D3(BJ)": 0.55, "rev-vdW-DF2": 0.39, "RPBE": -0.53, "ωB97M-V on a cluster": 0.74}, "agreement": "The slab's 3 methods with dispersion agree on the sign, and span 0.32 eV, or 45% of r²SCAN+rVV10's value. RPBE, without dispersion, has the opposite sign to r²SCAN+rVV10.", "zero_point_term_to_add_eV": {"r²SCAN+rVV10": 0.08}}, {"quantity": "reaction energy to the lowest product found", "definition": "The same equation's energy, to the lowest product of a separate search over sites and conformers, which a learned potential proposed and DFT relaxed. No path to that product was calculated. This case's series take this value. Its route or site: directly. In it O57 is bonded to H115 and Si53; O78 is bonded to H117 and Si54; O85 is bonded to H113 and Si61; H117 is bonded to O78.", "eV": {"r²SCAN+rVV10": 0.61, "HSE06-D3(BJ)": 0.47, "rev-vdW-DF2": 0.29, "RPBE": -0.58}, "agreement": "The slab's 3 methods with dispersion agree on the sign, and span 0.32 eV, or 52% of r²SCAN+rVV10's value. RPBE, without dispersion, has the opposite sign to r²SCAN+rVV10."}], "notes": ["Where two minima follow each other on the path, the saddle between them wasn't located. They can differ in conformation or in bonding.", "No rate is given, since the barrier or the vibrations that were calculated don't support one."], "states": {"about": "All of these are r²SCAN+rVV10's, unless a key names another method. An atom's number is its place in the cell, and a bonded neighbour is any atom within about 1.3 times the sum of the covalent radii, which at a saddle can be a mere contact. Energies count from the surface before the step, with any arriving gas far away. An imaginary wavenumber is from DFT's curvature along a direction that the optimiser's model gave, so its size is roughly a lower limit. Stiff vibrations are the harmonic ones above 1300 cm⁻¹, of the atoms around the reacting bonds alone. A slab's gap and edges are those of the whole thin slab at its k-points, surface states and underside included, so they aren't the material's own. Where a molecule has no bound empty level, its LUMO is a state of its box. The dipole is the whole cell's, and is positive where its positive end is on top. Bader's charges are from VASP's smooth valence density, in basins that critic2 found, and in tests lay up to 0.23 e from those of our DFT code (about 6% of Si's, and 10% of H's). ", "in_order": [{"state": "the surface before the step", "is": "a minimum", "lengths_Å": {"Sn81–O78": 1.97, "Sn81–O57": 2.26, "Sn81–O85": 2.21}, "stiff_vibrations_per_cm": [3479, 3689], "bonded_neighbours_Å": {"O57": "H115 0.97, Si53 1.68, Sn81 2.26", "O78": "Si54 1.60, Sn81 1.97", "Sn81": "F111 1.91, F112 1.92, F114 1.97, O78 1.97, O85 2.21, O57 2.26", "O85": "H113 0.98, Si61 1.68, Sn81 2.21"}, "bader_charges_e": {"O57": -1.48, "O78": -1.49, "Sn81": 2.71, "O85": -1.46}, "gap_eV": {"r²SCAN+rVV10": 5.62, "HSE06-D3(BJ)": 6.85}, "band_edges_from_the_vacuum_eV": {"r²SCAN+rVV10": {"highest_filled": -8.69, "lowest_empty": -3.06}, "HSE06-D3(BJ)": {"highest_filled": -9.62, "lowest_empty": -2.77}}, "dipole_e_Å": -0.77, "angles_deg": {"Sn81–O78–Si54": 149}}, {"state": "the arriving gas", "is": "a molecule of HCl", "lengths_Å": {"Cl116–H117": 1.28}, "stiff_vibrations_per_cm": [2979], "bonded_neighbours_Å": {"Cl116": "H117 1.28", "H117": "Cl116 1.28"}, "bader_charges_e": {"Cl116": -0.3, "H117": 0.3}, "homo_lumo_gap_eV": {"r²SCAN+rVV10": 7.79, "HSE06-D3(BJ)": 8.3}}, {"state": "the adsorbed complex", "is": "a minimum off the path, the lowest that was found with the gas whole, which may lie at another site", "energy_eV": -0.46, "lengths_Å": {"Cl116–H117": 1.31, "H117–F112": 1.7, "Cl116–H113": 2.06}, "stiff_vibrations_per_cm": [1315, 2512, 3133, 3677], "bonded_neighbours_Å": {"F112": "Sn81 1.96", "H113": "O85 1.00", "Cl116": "H117 1.31", "H117": "Cl116 1.31"}, "bader_charges_e": {"F112": -0.74, "H113": 0.67, "Cl116": -0.4, "H117": 0.43, "sum over the atoms from the gas": 0.03}, "gap_eV": {"r²SCAN+rVV10": 5.55, "HSE06-D3(BJ)": 6.69}, "dipole_e_Å": -0.59}, {"state": "the path's start", "is": "a minimum", "energy_eV": -0.26, "lengths_Å": {"Sn81–Cl116": 3.12, "O78–H117": 2.9, "Cl116–H117": 1.29, "Sn81–O78": 1.94, "Sn81–O57": 2.37, "Sn81–O85": 2.3}}, {"state": "the saddle", "is": "a saddle", "energy_eV": 0.25, "lengths_Å": {"Sn81–Cl116": 3.02, "O78–H117": 1.29, "Cl116–H117": 1.51, "Sn81–O78": 2.05, "Sn81–O57": 2.24, "Sn81–O85": 2.3}, "angles_deg": {"H117–Cl116–Sn81": 53, "O78–Sn81–Cl116": 62, "O57–Sn81–Cl116": 129, "O85–Sn81–Cl116": 64, "Cl116–H117–O78": 156, "Sn81–O78–H117": 90}, "imaginary_wavenumber_per_cm": 578, "stiff_vibrations_per_cm": [1379, 3291, 3575], "bonded_neighbours_Å": {"O57": "H115 0.98, Si53 1.69, Sn81 2.24", "O78": "Si54 1.65, Sn81 2.05", "Sn81": "F111 1.90, F114 1.95, F112 1.96, O78 2.05, O57 2.24, O85 2.30", "O85": "H113 0.99, Si61 1.66, Sn81 2.30", "Cl116": "H117 1.51", "H117": "Cl116 1.51"}, "bader_charges_e": {"O57": -1.45, "O78": -1.42, "Sn81": 2.68, "O85": -1.45, "Cl116": -0.55, "H117": 0.51}, "gap_eV": {"r²SCAN+rVV10": 4.71, "HSE06-D3(BJ)": 5.72}, "dipole_e_Å": -0.75}, {"state": "intermediate 1", "is": "a minimum", "energy_eV": -0.53, "lengths_Å": {"Sn81–Cl116": 2.32, "O78–H117": 0.98, "Cl116–H117": 2.7, "Sn81–O78": 2.22, "Sn81–O57": 3.42, "Sn81–O85": 2.32}, "stiff_vibrations_per_cm": [3558, 3582, 3749], "bonded_neighbours_Å": {"O57": "H115 0.97, Si53 1.62", "O78": "H117 0.98, Si54 1.69, Sn81 2.22", "Sn81": "F111 1.92, F114 1.95, F112 1.99, O78 2.22, O85 2.32, Cl116 2.32", "O85": "H113 0.98, Si61 1.68, Sn81 2.32", "Cl116": "Sn81 2.32", "H117": "O78 0.98"}, "bader_charges_e": {"O57": -1.46, "O78": -1.46, "Sn81": 2.59, "O85": -1.46, "Cl116": -0.53, "H117": 0.69}, "gap_eV": {"r²SCAN+rVV10": 5.01, "HSE06-D3(BJ)": 6.05}, "dipole_e_Å": -0.8}, {"state": "the path's end", "is": "no minimum, but the point to which the atoms were dragged", "energy_eV": 0.5, "lengths_Å": {"Sn81–Cl116": 2.26, "O78–H117": 0.97, "Cl116–H117": 4.58, "Sn81–O78": 4.49, "Sn81–O57": 5.42, "Sn81–O85": 4.29}}, {"state": "the surface after the step", "is": "a minimum", "lengths_Å": {"O78–H117": 0.97}, "stiff_vibrations_per_cm": [3479, 3548, 3766], "bonded_neighbours_Å": {"O57": "H115 0.96, Si53 1.64", "O78": "H117 0.97, Si54 1.61", "O85": "H113 0.98, Si61 1.62", "H117": "O78 0.97"}, "bader_charges_e": {"O57": -1.45, "O78": -1.54, "O85": -1.5, "H117": 0.73}, "gap_eV": {"r²SCAN+rVV10": 6.56, "HSE06-D3(BJ)": 7.63}, "band_edges_from_the_vacuum_eV": {"r²SCAN+rVV10": {"highest_filled": -8.13, "lowest_empty": -1.56}, "HSE06-D3(BJ)": {"highest_filled": -9.07, "lowest_empty": -1.44}}, "dipole_e_Å": -0.14}, {"state": "the leaving gas", "is": "a molecule of SnClF₃", "lengths_Å": {"Sn81–Cl116": 2.27}, "bonded_neighbours_Å": {"Sn81": "F111 1.89, F114 1.89, F112 1.89, Cl116 2.27", "Cl116": "Sn81 2.27"}, "bader_charges_e": {"Sn81": 2.5, "Cl116": -0.48}, "homo_lumo_gap_eV": {"r²SCAN+rVV10": 5.3, "HSE06-D3(BJ)": 6.33}}]}, "structures": {"about": "Positions in Å of the reacting groups and the atoms that hold them, with the vacuum along +z. The minima and saddles are r²SCAN+rVV10's. The slab is periodic in its plane, so two bonded atoms may be printed a cell apart.", "the path's start": "Si53 6.36 9.97 11.33; Si54 2.63 13.19 11.33; O57 5.43 11.32 11.61; Si61 7.53 14.15 11.80; O78 3.88 13.47 12.32; Sn81 4.70 12.31 13.64; O85 6.61 13.41 12.97; F111 6.03 12.13 15.02; F112 3.09 12.57 14.77; H113 7.11 13.20 13.77; F114 4.29 10.40 13.74; H115 5.57 12.04 10.97; Cl116 4.79 15.07 15.09; H117 4.04 15.66 14.22", "the saddle": "Si53 6.35 9.97 11.30; Si54 2.56 13.19 11.34; O57 5.49 11.40 11.56; Si61 7.48 14.20 11.81; O78 3.76 13.37 12.48; Sn81 4.86 12.06 13.60; O85 6.43 13.61 12.95; F111 6.29 11.70 14.80; F112 3.38 12.13 14.88; H113 6.17 14.29 13.62; F114 4.36 10.18 13.44; H115 5.71 12.12 10.94; Cl116 4.48 14.86 14.67; H117 3.93 14.28 13.38", "the surface after the step": "Si53 6.31 9.86 11.30; Si54 2.51 13.17 11.31; O57 5.30 11.09 11.69; Si61 7.38 14.09 11.87; O78 3.51 13.36 12.56; O85 6.26 13.41 12.83; H113 6.05 12.48 12.62; H115 4.79 11.47 10.97; H117 4.45 13.61 12.56"}, "run_times": ["search for the lowest product with the learned potential PET-MAD and D3(BJ), 5 runs (113 to 117 atoms): 229 to 759 s each on 16 vCPUs (AMD EPYC, Intel Xeon).", "relaxations with the learned potential PET-MAD and D3(BJ) (115 atoms): 747 s on 8 vCPUs (AMD EPYC).", "search for the step's paths with the learned potential PET-MAD and D3(BJ) (117 atoms): 4,957 s on 16 vCPUs (AMD EPYC).", "starts for a second search with the learned potential PET-MAD and D3(BJ) (117 atoms): 442 s on 8 vCPUs (AMD EPYC).", "searches for saddles and their ends with a learned potential, and not DFT (117 atoms): 25 s on one shared H100.", "single points on a second search's paths with the learned potential PET-MAD and D3(BJ) (117 atoms): 190 s on 4 vCPUs (AMD EPYC).", "first guesses at the step's saddles with the learned potential PET-MAD and D3(BJ) (117 atoms): 634 s on 16 vCPUs (AMD EPYC).", "relaxations with a learned potential, and not DFT (112 atoms): 41 s on one shared H100.", "checks of the proposed structures with the learned potential PET-MAD and D3(BJ) (117 atoms): 55 s on 8 vCPUs (AMD EPYC).", "single points of a molecule or a capped cluster in HSE06-D3(BJ), ωB97M-V, r²SCAN+rVV10, in a triple-zeta basis, in PySCF, 4 runs (21 to 23 atoms): 220 to 310 s each on 16 vCPUs (AMD EPYC).", "single points of a molecule or a capped cluster in HSE06-D3(BJ), ωB97M-V, r²SCAN+rVV10, in a triple-zeta basis, in PySCF, 3 runs (2 to 18 atoms): 6 to 91 s each on 8 vCPUs (AMD EPYC)."]}